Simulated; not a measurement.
{"formula": "Li4Mg2HgGa", "space_group": "P-4m2", "property": "Bader charges", "method": {"name": "r²SCAN, with Bader's analysis of the density", "program": "our DFT code", "known_error": "In our tests on over 100 crystals, our DFT code's and VASP's mean charges of an element differed by 0.01 e in the median, and by about 0.3 e at most, in perchlorates, where our DFT code's match a calculation with all the electrons."}, "notes": ["A Bader charge is not an oxidation state: in a salt it's usually smaller, and in an alloy it also counts how the atoms share the space.", "Our own script averages the atoms' charges, and gives any maximum of the density on a bond between two like atoms of a non-metal or metalloid to those atoms.", "Electrons between the atoms, as in an electride, count as an atom's unless the density has a maximum there.", "The values leave out spin–orbit coupling."], "values": {"mean_charges_e": {"Li": 0.85, "Mg": 1.24, "Hg": -2.87, "Ga": -2.98}, "mean_basin_volumes_Å3": {"Li": 4.0, "Mg": 10.1, "Hg": 53.6, "Ga": 51.8}}, "structure": {"cell": {"a": 4.633, "c": 6.589}, "sites": [["Li", "1a", 0, 0, 0], ["Li", "1c", 0.5, 0.5, 0.5], ["Li", "2g", 0, 0.5, 0.2576], ["Mg", "2g", 0, 0.5, 0.7414], ["Hg", "1b", 0.5, 0.5, 0], ["Ga", "1d", 0, 0, 0.5]], "relaxed_in": "r²SCAN", "starting_structure": "a calculated one from the Open Quantum Materials Database"}, "ground_state": {"method": "r²SCAN", "program": "our DFT code", "energy_above_hull_meV_per_atom": 7, "magnetic_order": "none"}, "run_times": {"this_property": ["Our DFT code, r²SCAN single point with Bader charges (8 atoms, 640 k-points): 27 s on 4 vCPUs (Intel Xeon)."]}}